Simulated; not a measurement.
{"formula": "Sr3Sn2O7", "space_group": "Cmcm", "property": "surface energy and band edges", "of": {"face": "(1 1 1)", "termination": "half a plane of Sr, with O at 0.35 Å beneath it as cut"}, "method": {"name": "r²SCAN on a slab, with HSE06 for the band edges that are marked so", "program": "dft", "known_error": "In our tests on ten faces, ionisation energies were on average 0.4 eV off in HSE06 and 0.8 in r²SCAN, and up to 1.1 and 1.7 too low (MgO), and seven faces' affinities 0.3 and 0.4 eV off on average, and up to 0.9 and 1.2; the surface energy is untested."}, "notes": ["The band edges are the crystal's own, and leave out the face's states in the gap.", "The cut leaves half of one plane on each side, and a face that ends in a whole plane can have very different values.", "The cut breaks 23.5 Sr–O (2.53 to 3.06 Å) and 4.7 Sn–O (2.05 to 2.06 Å) bonds per nm², for the two new faces together.", "The slab is bare and stoichiometric. A learned potential (PET-OMat) chose its cut and starting positions, from which r²SCAN relaxed it, with its middle held. A reconstruction may have been missed.", "The values leave out spin–orbit coupling.", "The remaining notes are on the crystal's structure and ground state.", "The gap in r²SCAN is typically 20 to 30% too narrow, by our tests."], "values": {"surface_energy_J_per_m2": 1.17, "ionisation_energy_eV": 4.69, "electron_affinity_eV": 1.54, "ionisation_energy_hse06_eV": 5.39, "electron_affinity_hse06_eV": 1.29, "gap_at_face_eV": 2.36, "filled_surface_states_above_valence_top_eV": 0.17, "empty_surface_states_below_conduction_bottom_eV": 0.62, "tensile_surface_stress_averaged_over_directions_N_per_m": 1.2, "outer_atoms_move_out_from_slab_middle_A": {"Sr": -0.3}}, "structure": {"cell": {"a": 20.539, "b": 5.798, "c": 5.722}, "sites": [["Sr", "4c", 0, 0.2468, 0.25], ["Sr", "8g", 0.1868, 0.2388, 0.25], ["Sn", "8g", 0.0985, 0.7489, 0.25], ["O", "4c", 0, 0.6832, 0.25], ["O", "8e", 0.0842, 0, 0], ["O", "8e", 0.3897, 0, 0], ["O", "8g", 0.197, 0.8038, 0.25]], "relaxed_in": "r²SCAN", "starting_structure": "a calculated one from the Materials Project", "slab": {"atoms": 120, "thickness_A": 20.0, "surface_cell": {"a": 8.15, "b": 10.67, "gamma": 101.1}}}, "ground_state": {"method": "r²SCAN", "program": "dft", "energy_above_hull_meV_per_atom": 1, "magnetic_order": "none"}, "notes_on_the_results": {"notes": ["Another cut of this face gives 1.19 J/m², as the mean of its two sides."]}, "run_times": {"this_property": ["The learned potential PET-OMat, first guess at the structure, which DFT may not use (24 atoms): 9 s on 4 vCPUs (AMD EPYC).", "The learned potential PET-OMat, screening and relaxations of candidate slabs, 4 runs: from 73 s (at most 128 atoms, 1 face) to 5.8 min (at most 128 atoms, 12 faces) on 16 vCPUs, summing to 10 min.", "r²SCAN relaxation in a fixed cell, 8 runs (cell with vacuum): from 42 s (48 atoms, 9 k-points, 4 steps) to 16 min (120 atoms, 4 k-points, 7 steps) on 16 vCPUs, summing to 39 min.", "r²SCAN single point, 12 runs (cell with vacuum): from 12 s (48 atoms, 6 k-points) to 3.1 min (120 atoms, 6 k-points) on 16 vCPUs, summing to 13 min.", "r²SCAN single point, 4 runs: from 24 s (24 atoms, 40 k-points) to 51 s (48 atoms, 9 k-points, cell with vacuum) on 4 vCPUs, summing to 2.1 min.", "r²SCAN single point with band energies, 4 runs (cell with vacuum): from 2.1 min (72 atoms, 8 k-points, bands at 22 k-points) to 26 min (120 atoms, 6 k-points, bands at 17 k-points) on 16 vCPUs, summing to 36 min.", "r²SCAN single point with band energies (24 atoms, 20 k-points, bands at 1 k-point): 21 s on 4 vCPUs (AMD EPYC).", "HSE06 single point with band energies (24 atoms, 20 k-points, bands at 2 k-points): 68 s on 16 vCPUs (AMD EPYC).", "HSE06 single point, 4 runs (cell with vacuum): from 3.3 min (48 atoms, 9 k-points) to 1.7 h (72 atoms, 4 k-points) on 16 vCPUs, summing to 2.7 h.", "Together these used 70 vCPU-hours.", "These runs were for 4 cuts of its faces together."]}}